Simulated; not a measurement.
{"formula": "Pt4Ge2Bi3", "space_group": "C2/m", "property": "Bader charges", "method": {"name": "r²SCAN, with Bader's analysis of the density", "program": "our DFT code", "known_error": "In our tests on over 100 crystals, our DFT code's and VASP's mean charges of an element differed by 0.01 e in the median, and by about 0.3 e at most, in perchlorates, where our DFT code's match a calculation with all the electrons."}, "notes": ["Sites are numbered by element in the order of the structure's list, and are given only where an element's atoms differ by 0.05 e or more.", "A Bader charge is not an oxidation state: in a salt it's usually smaller, and in an alloy it also counts how the atoms share the space.", "Our own script averages the atoms' charges, and gives any maximum of the density on a bond between two like atoms of a non-metal or metalloid to those atoms.", "Electrons between the atoms, as in an electride, count as an atom's unless the density has a maximum there.", "The values leave out spin–orbit coupling."], "structure": {"cell": {"a": 11.725, "b": 3.944, "c": 8.628, "beta": 106.07}, "sites": [["Pt", "4i", 0.0465, 0, 0.6692], ["Pt", "4i", 0.2942, 0, 0.8952], ["Ge", "4i", 0.3383, 0, 0.1968], ["Bi", "2a", 0, 0, 0], ["Bi", "4i", 0.3688, 0, 0.6124]], "relaxed_in": "r²SCAN", "starting_structure": "a calculated one from the Alexandria database"}, "values": {"mean_charges_e": {"Pt": -0.77, "Ge": 0.59, "Bi": 0.63}, "charges_of_unlike_sites_e": {"Bi1": 0.8, "Bi2": 0.55}, "mean_basin_volumes_Å3": {"Pt": 21.9, "Ge": 14.6, "Bi": 24.9}}, "ground_state": {"method": "r²SCAN", "program": "our DFT code", "energy_above_hull_meV_per_atom": 111, "magnetic_order": "none"}, "run_times": {"this_property": ["Our DFT code, r²SCAN single point with Bader charges (9 atoms, 540 k-points): 14 s on 16 vCPUs (AMD EPYC)."]}}